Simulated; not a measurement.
{"subject": "Segregation of P in place of Al to the Σ5 (210)[001] symmetric tilt boundary of NiAl (CsCl type)", "series": ["Guests in place of Al at the Σ5 (210)[001] symmetric tilt boundary of NiAl (CsCl type), in which the guest changes", "P in place of Al at the grain boundaries of NiAl (CsCl type), in which the boundary changes"], "method": "Plane-wave PAW r²SCAN, at a cutoff of 480 eV, with no spin–orbit coupling, zero-point energy or entropy. The periodic cell has 176 sites and one guest for every 0.73 nm² of the boundary, 8.6 Å from its images. Its size is fixed, and its second boundary, whose atoms are held, is 14.4 Å away. The learned potential PET-MAD proposed forms at the boundary from 42 starts. r²SCAN relaxed 6 of those forms, mostly the likeliest to be lowest. The perfect crystal, in a cell of 128 sites, was searched likewise. Throughout, the perfect crystal included, the guest replaces one Al atom. It may prefer another sort of site, which isn't compared here. A guest beside a vacancy wasn't tried, and a large one may lie lower there. Relaxations ran to 0.015 eV/Å, looser than the program's default, on 5 k-points with a Gaussian smearing of 0.25 eV. Each energy is a single point on 27 k-points, at a smearing of 0.15 eV, with a search for lower electronic states, extrapolated to no smearing. In those the program solves a few k-points and interpolates to the rest, which isn't its default, and the search's trials take a coarser mesh. The other cells' meshes are about as dense. The other methods are such single points on r²SCAN's lowest structures, scaled to their own volume of NiAl: PBEsol (360 eV, lengths × 0.9993) and RPBE (360 eV, lengths × 1.0186). Neighbours are an element's atoms up to 1.25 times as far as its nearest. A segregation energy is a form's energy less that of the guest's lowest form in the perfect crystal, so a negative one means that the boundary binds it. Whether the guest would dissolve or precipitate isn't tested.", "known_errors": "In our tests on 6 cases in conducting compounds, twice the area moved the lowest segregation energy by 0.03 eV on average (3% of the mean size, and at most 0.05 eV), and the change in the work of separation by 0.02 eV on average (2% of the mean size, and at most 0.03 eV). Harder searches on other potentials found a form over 0.05 eV lower, in the bulk or at the boundary, in 1 of 20 random cases, and on the faces in 1 of 20. The wider cells were of NiAl, RuAl and TiN, the searches were in those, ZrN and TaN, and neither had a silicide or an antisite.", "lab_check": "Too few measurements could be compared to pass or fail our segregation energies in conducting compounds. Against the only one, a loosely measured free energy in NiAl, r²SCAN bound the guest too strongly, by 438% of the measured size.", "clean_boundary": {"method": "r²SCAN", "crystal": "CsCl type", "sigma": 5, "disorientation_deg": 36.87, "energy_J_m2": 1.189, "excess_volume_A": 0.34, "work_of_separation_J_m2": 3.28, "roomiest_hole_radius_A": 1.98, "roomiest_hole_radius_in_the_bulk_A": 1.6, "repeat_in_coincidence_cells": 1, "found_by": "A search of 932 trials on interatomic potentials, ranked by the learned PET-MAD, varied the grains' slide, the boundary's number of atoms and its repeat, at the crystal's composition. r²SCAN relaxed the lowest candidates, and this is the lowest of those that ended soundly, or the simplest that ties with it."}, "in_the_perfect_crystal": [{"form": "in place of Al", "r²SCAN": {"site_without_the_guest": {"neighbours": "8 Ni at a mean 2.48 Å and 6 Al at a mean 2.86 Å", "Voronoi_volume_A3": 11.7}, "guest_to_neighbours_A": {"Ni": [2.36, 2.36, 2.36, 2.36, 2.36, 2.36, 2.36, 2.36], "Al": [2.93, 2.93, 2.93, 2.93, 2.93, 2.93]}, "guest_Voronoi_volume_A3": 10.6, "largest_move_of_the_host_A": 0.12, "guest_Bader_charge_e": -0.57}}], "at_the_boundary": [{"form": "in place of Al, 0.8 Å from the plane (the roomiest site)", "such_places_per_nm2": 5.45, "r²SCAN": {"site_without_the_guest": {"neighbours": "6 Ni at a mean 2.47 Å and 8 Al at a mean 3.08 Å", "Voronoi_volume_A3": 13.7}, "guest_to_neighbours_A": {"Ni": [2.25, 2.26, 2.28, 2.34, 2.34, 2.45], "Al": [2.78, 2.88, 2.88, 3.04, 3.19, 3.19]}, "guest_Voronoi_volume_A3": 12.4, "largest_move_of_the_host_A": 0.25, "guest_Bader_charge_e": -0.6, "segregation_energy_eV": -1.06}}, {"form": "in place of Al, 2.1 Å from the plane", "such_places_per_nm2": 5.45, "r²SCAN": {"site_without_the_guest": {"neighbours": "8 Ni at a mean 2.46 Å and 7 Al at a mean 3.09 Å", "Voronoi_volume_A3": 11.9}, "guest_to_neighbours_A": {"Ni": [2.26, 2.26, 2.34, 2.34, 2.35, 2.35, 2.39, 2.39], "Al": [2.91, 2.93, 2.93, 2.95, 3.09, 3.62, 3.62]}, "guest_Voronoi_volume_A3": 10.5, "largest_move_of_the_host_A": 0.15, "guest_Bader_charge_e": -0.5, "segregation_energy_eV": -0.61}}, {"form": "in place of Al, 0.8 Å from the plane", "such_places_per_nm2": 5.45, "r²SCAN": {"site_without_the_guest": {"neighbours": "6 Ni at a mean 2.48 Å and 8 Al at a mean 2.97 Å", "Voronoi_volume_A3": 13.6}, "guest_off_that_site_A": 0.39, "guest_to_neighbours_A": {"Ni": [2.25, 2.25, 2.27, 2.27, 2.3, 2.3], "Al": [2.7, 2.82, 2.95, 2.96, 3.35, 3.35]}, "guest_Voronoi_volume_A3": 12.2, "largest_move_of_the_host_A": 0.19, "guest_Bader_charge_e": -0.58, "segregation_energy_eV": -0.51}}, {"form": "in place of Al, 3.4 Å from the plane (the tightest site)", "such_places_per_nm2": 5.45, "r²SCAN": {"site_without_the_guest": {"neighbours": "8 Ni at a mean 2.46 Å and 6 Al at a mean 2.87 Å", "Voronoi_volume_A3": 11.5}, "guest_to_neighbours_A": {"Ni": [2.23, 2.23, 2.29, 2.29, 2.4, 2.4, 2.45, 2.46], "Al": [2.83, 2.88, 2.93, 2.93, 2.97, 3.07]}, "guest_Voronoi_volume_A3": 10.4, "largest_move_of_the_host_A": 0.16, "guest_Bader_charge_e": -0.54, "segregation_energy_eV": -0.39}}, {"form": "in place of Al, 1.9 Å from the plane", "such_places_per_nm2": 5.45, "r²SCAN": {"site_without_the_guest": {"neighbours": "7 Ni at a mean 2.51 Å and 7 Al at a mean 2.95 Å", "Voronoi_volume_A3": 13.3}, "guest_off_that_site_A": 0.32, "guest_to_neighbours_A": {"Ni": [2.29, 2.29, 2.29, 2.29, 2.35, 2.35], "Al": [2.78, 2.85, 2.94, 2.94, 3.16, 3.35, 3.35]}, "guest_Voronoi_volume_A3": 12.2, "largest_move_of_the_host_A": 0.17, "guest_Bader_charge_e": -0.62, "segregation_energy_eV": -0.35}}, {"form": "in place of Al, 3.5 Å from the plane", "such_places_per_nm2": 5.45, "r²SCAN": {"site_without_the_guest": {"neighbours": "8 Ni at a mean 2.46 Å and 6 Al at a mean 2.88 Å", "Voronoi_volume_A3": 11.5}, "guest_to_neighbours_A": {"Ni": [2.29, 2.29, 2.3, 2.3, 2.37, 2.37, 2.38, 2.38], "Al": [2.89, 2.89, 2.91, 2.91, 3.0, 3.08]}, "guest_Voronoi_volume_A3": 10.3, "largest_move_of_the_host_A": 0.16, "guest_Bader_charge_e": -0.55, "segregation_energy_eV": -0.3}}], "lowest_form": {"segregation_energy_eV": {"r²SCAN": -1.06, "PBEsol": -0.91, "RPBE": -0.95}, "agreement": "The methods agree on the sign. In r²SCAN, PBEsol and RPBE the boundary binds the guest. They span 0.15 eV, or 14% of the largest."}, "cohesion": {"method": "The cell is parted at the weakest cut that was found for the clean boundary (others may be as weak) by 13 Å of vacuum, with a dipole correction, and relaxed. The change in the work of separation is the guest's energy on the faces less that in its lowest form at the boundary (Rice and Wang's measure), so a positive one strengthens it and a negative one embrittles it. This is ideal brittle parting, with no plasticity, and it matters only as far as the guest gathers there. r²SCAN relaxed 3 of the potential's forms on the faces.", "lab_check": "Too few measurements could be compared to pass or fail our changes to cohesion in conducting compounds. r²SCAN had the right sign for 0 of 2 guests that mechanical tests find to strengthen NiAl's boundaries, or for 2 of 2 with the guest left where the cut finds it. No other compound was checked.", "doubts": ["Some of these results are doubtful; see the notes after them."], "with_the_guest_in_its_lowest_form_on_or_just_under_either_face": {"form": "0.5 Å beyond the outermost plane of a face that ends in Al and Ni, with one Al site left empty on the other face", "r²SCAN": {"site_without_the_guest": {"neighbours": "4 Ni at a mean 2.40 Å and 4 Al at a mean 2.86 Å"}, "guest_to_neighbours_A": {"Ni": [2.22, 2.22, 2.27, 2.27], "Al": [2.62, 2.89]}, "largest_move_of_the_host_A": 0.13, "guest_Bader_charge_e": -0.63, "change_in_work_function_eV": 0.16, "segregation_energy_eV": -2.07}, "change_in_work_of_separation_eV_per_guest": {"r²SCAN": -1.01, "PBEsol": -0.85, "RPBE": -1.01}, "at_this_coverage": {"r²SCAN": {"J_m2": -0.22, "percent_of_the_clean_work": -6.7}}, "agreement": "The methods agree on the sign. In r²SCAN, PBEsol and RPBE it lowers the work of separation of the boundary. They span 0.16 eV, or 16% of the largest."}, "with_the_guest_left_where_that_cut_finds_it": "the same form", "notes_on_the_results": {"doubts": ["In r²SCAN, on the faces, the cell without the guest is magnetic, which may be an artefact."]}}, "structure": {"about": "The lowest form at the boundary, relaxed in r²SCAN, in Å, from the guest outwards. The boundary is normal to z.", "cell": [[5.728, 6.404, 0.0], [-5.728, 6.404, 0.0], [0.0, 0.0, 28.848]], "atoms": "P 0.00 0.00 0.00; Ni -1.40 -1.60 0.75; Ni 1.40 -1.60 0.75; Ni 0.00 0.45 -2.23; Ni 1.37 0.90 1.67; Ni -1.37 0.90 1.67; Ni 0.00 -2.12 -1.22; Al 0.00 -1.04 2.58; Al -2.87 0.15 -0.15; Al 2.87 0.15 -0.15; Al 0.00 2.87 1.02; Al -1.47 2.32 -1.62; Al 1.48 2.32 -1.62; Al -1.45 -1.42 -3.00; Al 1.46 -1.42 -3.00; Al 0.00 -3.60 1.02; Ni -2.85 -2.16 -1.21; Ni 2.85 -2.16 -1.21; Ni -2.90 0.50 -2.48; Ni 2.91 0.50 -2.48; Al -2.86 -1.00 2.52; Al 2.86 -1.00 2.52; Al 0.00 1.53 3.69; Al -2.86 2.82 1.01; Al 2.87 2.82 1.01; Ni 0.00 4.19 -1.20; Ni -1.45 -2.99 3.04; Ni 1.45 -2.99 3.04; Al -1.41 -4.07 -1.62; Al 1.42 -4.07 -1.62; Al -1.40 1.12 -4.26; Al 1.41 1.12 -4.26; Ni -4.28 -1.62 0.74; Ni -1.43 -0.36 4.41; Ni 1.44 -0.36 4.41; Ni 0.00 3.01 -3.57; Ni -4.28 0.92 1.76; Ni 4.28 0.92 1.76; Ni -1.42 3.42 3.05; Ni 1.43 3.42 3.05; Al -2.84 1.54 3.68; Al 2.84 1.54 3.68; Ni 0.00 -3.34 -3.61; Ni 0.00 -0.80 -4.91; Ni -1.45 4.78 0.74; Al -4.30 -1.43 -2.98; Al 4.31 -1.43 -2.98; Ni -2.86 3.03 -3.61; Ni 2.86 3.03 -3.61; Al 0.00 -2.31 5.01; Ni -2.87 -0.78 -4.92; Ni 2.88 -0.78 -4.92; Al 0.00 5.41 2.52; Al 0.00 -4.86 3.70; Ni -4.29 -0.34 4.39; Ni 4.29 -0.34 4.39; Ni -1.42 2.20 5.61; Ni 1.43 2.20 5.61; Al -2.87 -2.30 5.00; Al 2.87 -2.30 5.00; Al -4.30 1.16 -4.32; Al 4.31 1.16 -4.32; Al 0.00 -6.26 -0.13; Al 0.00 0.26 6.31; Al -1.44 -2.70 -5.56; Al 1.44 -2.70 -5.56; Ni 0.00 -5.90 -2.49; Ni 0.00 1.78 -6.16; Al 0.00 4.11 4.99; Al -1.42 3.70 -5.54; Al 1.43 3.70 -5.54; Al -2.86 0.27 6.31; Al 2.87 0.27 6.31; Al -1.42 -0.14 -6.85; Al 1.43 -0.14 -6.85; Ni -2.84 1.79 -6.18; Ni 2.85 1.79 -6.18; Ni -1.44 -4.21 5.61; Ni 1.44 -4.21 5.61; Ni -1.43 -1.68 6.94; Ni 1.44 -1.68 6.94; Ni 0.00 5.63 -4.92; Ni 0.00 -4.60 -6.21; Ni 0.00 -2.07 -7.49; Al 0.00 2.81 7.56; Al -4.29 -0.13 -6.86; Al 4.30 -0.13 -6.86; Ni -2.87 -2.06 -7.48; Ni 2.87 -2.06 -7.48; Al 0.00 -3.60 7.56; Ni -1.43 0.87 8.23; Ni 1.44 0.87 8.23; Ni -1.43 4.73 6.94; Ni 1.43 4.73 6.94; Al -2.86 2.81 7.56; Al 2.86 2.81 7.56; Al -1.42 2.40 -8.10; Al 1.43 2.40 -8.10; Ni 0.00 4.35 -7.47; Al 0.00 -6.14 6.30; Ni 0.00 0.46 -8.80; Al 0.00 -1.03 8.87; Al -1.44 -4.00 -8.11; Al 1.45 -4.00 -8.11; Ni -2.85 0.47 -8.80; Ni 2.86 0.47 -8.80; Ni -4.29 0.87 8.22; Ni 4.30 0.87 8.22; Al -2.86 -1.03 8.87; Al 2.87 -1.03 8.87; Al -1.43 -1.44 -9.42; Al 1.44 -1.44 -9.42; Ni -1.43 -2.94 9.50; Ni 1.44 -2.94 9.50; Ni -1.43 3.46 9.50; Ni 1.44 3.46 9.50; Al 0.01 1.53 10.10; Al 0.00 5.37 8.87; Al -4.29 -1.43 -9.41; Al 4.30 -1.43 -9.41; Ni 0.01 3.03 -10.02; Ni 0.01 -3.38 -10.02; Ni 0.01 -5.93 -8.80; Al -2.86 1.53 10.10; Al 2.87 1.53 10.10; Ni -2.85 3.03 -10.02; Ni 2.86 3.03 -10.02; Al -1.42 1.13 -10.71; Al 1.43 1.13 -10.71; Ni -1.43 -0.36 10.81; Ni 1.44 -0.36 10.81; Al 0.01 -4.87 10.10; Ni 0.01 -0.75 -11.37; Al -4.29 1.13 -10.71; Al 4.30 1.13 -10.71; Ni -4.29 -0.36 10.81; Ni 4.30 -0.36 10.81; Al 0.01 -2.30 11.44; Ni -2.86 -0.75 -11.37; Ni 2.87 -0.75 -11.36; Al -2.86 -2.30 11.44; Al 2.87 -2.30 11.44; Al 0.01 4.11 11.44; Ni -1.43 2.18 11.94; Ni 1.44 2.18 11.94; Al -1.43 -2.73 -11.90; Al 1.44 -2.73 -11.90; Al -1.42 3.68 -11.90; Al 1.44 3.68 -11.90; Ni 0.01 5.66 -11.36; Ni -1.43 -4.22 11.94; Ni 1.44 -4.22 11.94; Ni 0.01 1.75 -12.65; Al 0.01 0.37 12.81; Ni -2.86 1.75 -12.65; Ni 2.87 1.75 -12.65; Al -2.86 0.36 12.81; Al 2.87 0.37 12.81; Ni -1.43 -1.54 13.21; Ni 1.44 -1.54 13.21; Ni 0.01 -4.65 -12.65; Al -1.43 -0.14 -13.40; Al 1.44 -0.14 -13.40; Ni 0.01 -2.09 -13.68; Ni -4.29 -1.54 13.21; Ni 4.30 -1.54 13.21; Al -4.29 -0.14 -13.40; Al 4.30 -0.14 -13.40; Ni -2.86 -2.09 -13.68; Ni 2.87 -2.09 -13.68; Al 0.01 -6.04 12.81; Ni 0.01 4.32 -13.68; Al -1.43 2.54 14.31; Al 1.44 2.53 14.31; Al -1.43 -3.87 14.31; Al 1.44 -3.87 14.31"}, "run_times": ["relaxations with the learned potential PET-MAD, which propose the guest's sites, 3 runs (128 to 176 atoms): 53 to 146 s each on 16 vCPUs (AMD EPYC, Intel Xeon).", "r²SCAN relaxation, 10 runs (128 to 176 atoms): 86 to 511 s each on 8 vCPUs (AMD EPYC, Intel Xeon).", "r²SCAN single point, with a search for lower electronic states, in the DFT code, 2 runs (128 to 176 atoms): 30 to 138 s each on one H200.", "r²SCAN single point, with a search for lower electronic states, in the DFT code, 8 runs (128 to 176 atoms): 319 to 909 s each on 16 vCPUs (AMD EPYC, Intel Xeon).", "PBEsol stresses of the perfect crystal, for its lattice, in the DFT code (2 atoms): 5 s on 16 vCPUs (AMD EPYC).", "PBEsol single point, with a search for lower electronic states, in the DFT code, 2 runs (128 to 176 atoms): 17 to 21 s each on one H200.", "PBEsol single point, with a search for lower electronic states, in the DFT code, 3 runs (128 to 176 atoms): 56 to 1,196 s each on 16 vCPUs (AMD EPYC, AMD EPYC 9755, Intel Xeon Platinum 8488C).", "RPBE stresses of the perfect crystal, for its lattice, in the DFT code (2 atoms): 7 s on 16 vCPUs (AMD EPYC).", "RPBE single point, with a search for lower electronic states, in the DFT code, 3 runs (128 to 176 atoms): 20 to 34 s each on one H200.", "RPBE single point, with a search for lower electronic states, in the DFT code, 3 runs (128 to 176 atoms): 88 to 809 s each on 16 vCPUs (AMD EPYC, Intel Xeon 6975P-C).", "r²SCAN relaxation (176 atoms): 12 s on one H100.", "r²SCAN relaxation, 5 runs (176 atoms): 162 to 297 s each on 16 vCPUs (AMD EPYC, Intel Xeon).", "r²SCAN single point, with a search for lower electronic states, in the DFT code (176 atoms): 1,269 s on 32 vCPUs (AMD EPYC).", "PBEsol single point, with a search for lower electronic states, in the DFT code (176 atoms): 36 s on one H100."]}